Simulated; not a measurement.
{"formula": "CaNiRhGe2", "space_group": "I-4m2", "property": "Bader charges", "method": {"name": "r²SCAN, with Bader's analysis of the density", "program": "our DFT code", "known_error": "In our tests on over 100 crystals, our DFT code's and VASP's mean charges of an element differed by 0.01 e in the median, and by about 0.3 e at most, in perchlorates, where our DFT code's match a calculation with all the electrons."}, "notes": ["A Bader charge is not an oxidation state: in a salt it's usually smaller, and in an alloy it also counts how the atoms share the space.", "Our own script averages the atoms' charges, and gives any maximum of the density on a bond between two like atoms of a non-metal or metalloid to those atoms.", "Electrons between the atoms, as in an electride, count as an atom's unless the density has a maximum there."], "caution": "The crystal's structure or ground state is in some doubt; see the notes after the results.", "values": {"mean_charges_e": {"Ca": 1.41, "Ni": -0.17, "Rh": -0.71, "Ge": -0.27}, "mean_basin_volumes_Å3": {"Ca": 13.2, "Ni": 14.4, "Rh": 19.8, "Ge": 19.1}}, "structure": {"cell": {"a": 4.054, "c": 10.408}, "sites": [["Ca", "2a", 0, 0, 0], ["Ni", "2c", 0, 0.5, 0.25], ["Rh", "2d", 0, 0.5, 0.75], ["Ge", "4e", 0, 0, 0.3746]], "relaxed_in": "r²SCAN", "starting_structure": "a calculated one from the Open Quantum Materials Database"}, "ground_state": {"method": "r²SCAN", "program": "our DFT code", "energy_above_hull_meV_per_atom": 39, "magnetic_order": "ferromagnetic", "kind_of_order_is_decided_in_this_method": false}, "notes_on_the_results": {"notes": ["The remaining notes are on the crystal's structure and ground state.", "The magnetic order is undecided, since the lowest states are too close to rank with confidence. DFT often gives a metal weak moments that the real one lacks, so this one's may not be real."]}, "run_times": {"this_property": ["Our DFT code, r²SCAN single point with Bader charges (5 atoms, 1,152 k-points, spin-polarised): 90 s on 4 vCPUs (AMD EPYC)."]}}